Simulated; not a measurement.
{"formula": "Ca4Al2Si2O11", "space_group": "C2", "property": "effective masses", "method": {"name": "r²SCAN without spin–orbit coupling or phonons, as the bare bands' conductivity masses, averaged over each edge's carriers at 300 K", "program": "The DFT code and BoltzTraP2 26.3.1", "known_error": "In our tests against HSE06 with spin–orbit coupling, r²SCAN's mean masses were 8% off for the electrons of 12 semiconductors and 13% off for the holes of nine, which were mostly too light."}, "notes": ["A carrier's mass is the harmonic mean over directions.", "The distance to the next band is the least at one k-point, among the states within 0.1 eV of the edge.", "Values are capped at 50 mₑ. A heavier mass is only rough, and the interpolation's noise can make it far too light.", "Coordinates of k are in the reciprocal axes of the conventional cell.", "The remaining notes are on the crystal's structure and ground state.", "The gap in r²SCAN is typically 20 to 30% too narrow, by our tests."], "structure": {"cell": {"a": 9.146, "b": 5.206, "c": 9.126, "beta": 109.53}, "sites": [["Ca", "2a", 0, 0, 0], ["Ca", "2b", 0, 0.5685, 0.5], ["Ca", "4c", 0.2382, 0.5062, 0.2215], ["Al", "4c", 0.1277, 0.507, 0.8793], ["Si", "4c", 0.1095, 0.0158, 0.3389], ["O", "2a", 0, 0.5335, 0], ["O", "4c", 0.0163, 0.7932, 0.7536], ["O", "4c", 0.0203, 0.2895, 0.2811], ["O", "4c", 0.1662, 0.9541, 0.5194], ["O", "4c", 0.2248, 0.225, 0.9906], ["O", "4c", 0.2483, 0.9958, 0.2623]], "relaxed_in": "r²SCAN", "starting_structure": "a calculated one from the Materials Cloud three-dimensional crystals database, as copied in the data set Massive Atomic Diversity"}, "values": {"electron_mass_mₑ": 0.53, "electron_masses_by_direction_mₑ": {"at 2° from a": 0.47, "along b": 0.48, "at 2° from the normal to the ab plane": 0.68}, "electron_density_of_states_mass_mₑ": 0.52, "effective_density_of_conduction_states_at_300_K_per_cm3": 9.4e+18, "conduction_bottom_at": "Γ", "distance_to_the_next_conduction_band_eV": 0.33, "hole_mass_mₑ": 2.6, "hole_masses_by_direction_mₑ": {"along b": 1.6, "along a": 2.0, "normal to the ab plane": "over 50"}, "hole_density_of_states_mass_mₑ": 11, "effective_density_of_valence_states_at_300_K_per_cm3": 9.5e+20, "valence_top_at": "near k = (0, 0.06, 0.5)", "distance_to_the_next_valence_band_eV": 0.01}, "ground_state": {"method": "r²SCAN", "program": "dft", "energy_above_hull_meV_per_atom": 34, "magnetic_order": "none"}, "notes_on_the_results": {"notes": ["Holes, whose edge lies at a point near k = (0, 0.06, 0.5): 1.60 mₑ along b, 1.99 along a and 160 normal to the ab plane, with a harmonic mean of 2.64. Their density-of-states mass, with all bands and valleys, is 11.3 mₑ. At the edge's own wavevector, the next band lies 0.13 eV lower. Among the states within 0.1 eV of the edge, that vertical distance falls to about 0.01 eV."]}, "run_times": {"this_property": ["r²SCAN single point with band energies, 5 runs (19 atoms, 64 k-points): from 8 s (bands at 78 k-points) to 36 s (bands at 320 k-points) on 16 vCPUs (AMD EPYC), summing to 1.8 min.", "r²SCAN single point with band energies (19 atoms, 64 k-points, bands at 1 k-point): 19 s on 4 vCPUs (Intel Xeon).", "BoltzTraP2, band interpolation and Boltzmann transport (19 atoms, 5 bands, 590 irreducible k-points): 6 s on 4 vCPUs (AMD EPYC).", "Together these used 30 vCPU-minutes."]}}